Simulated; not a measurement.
{"formula": "CsGeB3O7", "space_group": "Pna2_1", "property": "an insulator's quasiparticle gap, as photoemission measures it", "method": {"name": "G₀W₀, starting from the crystal as relaxed in r²SCAN", "program": "dft", "settings": {"start": "PBE"}, "as_run": ["G₀W₀ from PBE, by the DFT code, on the structure that r²SCAN relaxed in the DFT code, with the screening's full dependence on frequency and without spin–orbit coupling or phonons."], "by_quantity": ["band gap, least direct gap: G₀W₀ from PBE"], "in_general": "One step of many-body perturbation theory corrects a starting functional's band edges for screened exchange and correlation. Excitons, phonons and spin–orbit coupling, which usually lower absorption edges, are left out. Started from r²SCAN it averaged 0.1 eV above 24 simple solids' measured gaps, and started from HSE06 0.3, scattering by 0.2. From r²SCAN, shallow filled d levels left gaps too narrow, by 1.4 eV in CuCl and 0.5 in ZnO, probably partly because our basis is incomplete. The DFT code calculates the quasiparticle levels. Our own scripts extrapolate them in plane waves and k-points, interpolate the corrections onto the crystal's denser bands, and for heavy atoms may estimate spin–orbit coupling from its effect in r²SCAN.", "caveats": ["One step of GW depends on its start. From PBE it usually leaves gaps too narrow, most with shallow filled d levels, or where it more than doubles PBE's gap."]}, "notes": ["G₀W₀ from PBE, by the DFT code, on the structure that r²SCAN relaxed in the DFT code, with the screening's full dependence on frequency and without spin–orbit coupling or phonons."], "structure": {"cell": {"a": 9.58, "b": 9.855, "c": 7.018}, "sites": [["Cs", "4a", 0.0035, 0.1723, 0], ["Ge", "4a", 0.2275, 0.3891, 0.4876], ["B", "4a", 0.0411, 0.718, 0.9531], ["B", "4a", 0.1517, 0.5644, 0.1919], ["B", "4a", 0.1733, 0.509, 0.8612], ["O", "4a", 0.0744, 0.6741, 0.1477], ["O", "4a", 0.0932, 0.6159, 0.8129], ["O", "4a", 0.1043, 0.8507, 0.9147], ["O", "4a", 0.1095, 0.2625, 0.4307], ["O", "4a", 0.1856, 0.5459, 0.3802], ["O", "4a", 0.1997, 0.4767, 0.0523], ["O", "4a", 0.2356, 0.4222, 0.7346]], "relaxed_in": "r²SCAN", "starting_structure": "a measured one from the Crystallography Open Database"}, "values": {"band_gap_by_G₀W₀_from_PBE_in_eV": 8.0, "least_direct_gap_by_G₀W₀_from_PBE_in_eV": 8.0, "excess_of_the_least_direct_gap_over_the_band_gap_by_G₀W₀_from_PBE_in_eV": 0}, "notes_on_the_results": {"notes": ["Band gap by G₀W₀: 8.00 eV, direct, at Γ. Other k-points, in another valley or along a flat band, lie so near an edge in energy that whether the gap is direct is too close to tell. Taken at face value, the valence band is 0.04 eV lower at a point near k = (0, 0, 0.33) than at Γ. Here k is in the reciprocal axes of the conventional cell.", "In PBE, G₀W₀'s two edge states lie 4.89 eV apart. With bare exact exchange in place of PBE's exchange and correlation they would lie 15.5 eV apart, so screening takes back 7.5 eV. The quasiparticles' weights Z are 0.79 at the top and 0.85 at the bottom.", "Convergence: 12 k-points, with the screening and the empty bands cut off at 100 eV, give an unconverged 7.57 eV. Extrapolating the mesh, from 4 and 12 points, changes that by −0.01 eV. Extrapolating the basis, by runs with harder PAW files and cutoffs of up to 260 eV on a coarser mesh, and by a remainder that is fitted to higher cutoffs in small cells, changes it by +0.44 eV. The numerical error is about ±0.08 eV, mostly from the basis.", "Spin–orbit coupling changes r²SCAN's gap by under 0.02 eV."], "on_the_method": {"caveats": ["The numerical error is about ±0.08 eV, mostly from the basis."], "uncertainty_of_the_calculation": {"band gap": "0.08 eV"}}}, "run_times": {"this_calculation": ["G₀W₀@PBE quasiparticle energies with their ground state, 2 runs (48 atoms): 9.0 min (2 k-points, 1,767 bands, 105 eV screening cutoff) and 24 min (4 k-points, 1,653 bands, 100 eV screening cutoff) on 16 vCPUs (Intel Xeon).", "G₀W₀@PBE quasiparticle energies with their ground state, 3 runs (48 atoms): from 19 min (12 k-points, 1,653 bands, 100 eV screening cutoff) to 88 min (2 k-points, 6,456 bands, 260 eV screening cutoff) on 60 vCPUs, summing to 2.1 h.", "G₀W₀@PBE quasiparticle energies with their ground state (48 atoms, 2 k-points, 1,653 bands, 100 eV screening cutoff): 44 min on 4 vCPUs (Intel Xeon).", "r²SCAN single point with band energies (48 atoms, 16 k-points, bands at 4 k-points): 15 s on 16 vCPUs (AMD EPYC).", "r²SCAN+SOC single point with band energies (48 atoms, 16 k-points, with a search for the band edges over many further k-points): 1.9 min on 16 vCPUs (Intel Xeon).", "Together these used 141 vCPU-hours."]}}